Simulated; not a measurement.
{"formula": "Na2CS3", "space_group": "C2/c", "property": "dielectric response", "method": {"name": "r²SCAN perturbation theory, at 0 K", "program": "dft", "known_error": "In our tests against measurements, in r²SCAN, electronic permittivities of main-group and closed-shell compounds were typically 4% too high (65 crystals), and static ones under 20 were 4% off (85, mostly measured at room temperature)."}, "notes": ["In our tests on crystals that have gaps under 1.5 eV and no Pb or Bi, the electronic permittivity was up to 40% off.", "The indices and the reflectance, at normal incidence, hold well below the gap and above the vibrations, and the polarisability is by Clausius and Mossotti's relation. A single permittivity is a mean over directions, and the single index and the reflectance follow from the mean electronic permittivity. The principal indices are listed lowest first, and the birefringence is their spread.", "Tensors have x along a and y in the plane of a and b, and a Born tensor is that of the atom at its site's listed position, with a row for each direction of the field. An element's sites are numbered in the structure's order.", "The listed frequencies are harmonic, at Γ and transverse, with each degenerate set given once. Stability away from Γ wasn't calculated.", "The remaining notes are on the crystal's structure and ground state.", "The gap in r²SCAN is typically 20 to 30% too narrow, by our tests."], "values": {"static_permittivity": 7.88, "electronic_permittivity": 3.64, "ionic_permittivity": 4.24, "refractive_index": 1.91, "principal_refractive_indices": [1.683, 1.999, 2.021], "birefringence": 0.338, "reflectance_below_the_gap": 0.097, "electronic_polarisability_Å3_per_formula_unit": 14.4, "static_permittivity_tensor": [[8.94, 0, 2.76], [0, 7.3, 0], [2.76, 0, 7.39]], "electronic_permittivity_tensor": [[3.38, 0, 0.58], [0, 4.08, 0], [0.58, 0, 3.45]], "born_charges_e": [{"site": "Na", "mean": 1.12, "tensor": [[1.12, -0.18, -0.05], [-0.07, 1.15, -0.15], [-0.03, -0.16, 1.1]]}, {"site": "C", "mean": 1.44, "tensor": [[0.7, 0, 1.47], [0, 2.49, 0], [1.46, 0, 1.13]]}, {"site": "S1", "mean": -1.36, "tensor": [[-0.76, 0, -0.13], [0, -2.45, 0], [-0.2, 0, -0.88]]}, {"site": "S2", "mean": -1.16, "tensor": [[-1.09, 0.3, -0.62], [0.36, -1.17, 0.35], [-0.6, 0.29, -1.22]]}], "infrared_active_frequencies_cm-1": [59, 81, 105, 126, 140, 165, 171, 171, 176, 309, 339, 511, 521, 897, 901], "permittivity_that_each_adds": [1.57, 0.22, 0.48, 0.09, 0.01, 0.65, 0.48, 0.08, 0.42, 0.01, 0.0, 0.0, 0.0, 0.12, 0.1], "other_optical_frequencies_cm-1": [43, 75, 83, 93, 103, 124, 133, 154, 159, 163, 173, 193, 312, 339, 513, 516, 895, 914], "highest_polar_longitudinal_frequency_cm-1": 936}, "structure": {"cell": {"a": 10.006, "b": 6.329, "c": 8.511, "beta": 107.14}, "sites": [["Na", "8f", 0.1293, 0.2013, 0.108], ["C", "4e", 0, 0.5886, 0.25], ["S", "4e", 0, 0.8607, 0.25], ["S", "8f", 0.132, 0.4512, 0.3873]], "relaxed_in": "r²SCAN", "starting_structure": "a calculated one from the Materials Project"}, "ground_state": {"method": "r²SCAN", "program": "dft", "energy_above_hull_meV_per_atom": 98, "magnetic_order": "none"}, "notes_on_the_results": {"notes": ["Of the 4.24 that the ions add to the mean permittivity, 1.57 comes from the vibration at 59 cm⁻¹ (kinetic energy 78% S and 21% Na), 0.65 from that at 165 cm⁻¹ (73% Na and 24% S) and 0.48 from that at 171 cm⁻¹ (60% Na and 37% S). The polar vibrations' mean frequency, weighted by what each adds and taken over inverse squares, is 85 cm⁻¹.", "The lowest optical vibration's kinetic energy is 65% S and 35% Na, and the highest one's 83% C and 17% S.", "The structure's symmetry forbids piezoelectricity."]}, "run_times": {"this_property": ["r²SCAN DFPT Γ-point phonons, permittivity and Born charges with their ground state (12 atoms, 72 k-points, further k-points of its own for the field's response): 37 s on 16 vCPUs (Intel Xeon)."]}}